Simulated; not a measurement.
{"formula": "Ni2GaO2(BO3)", "space_group": "Pbam", "property": "band gap and magnetic moments under pressure", "method": {"name": "r²SCAN+U (U = 2.4 eV on Ni), from cells of slightly less and more volume with the shape and atoms relaxed, at 0 K", "program": "dft", "known_error": "In our tests of r²SCAN on nine mostly stiff crystals without moments, the gap's dE/d ln V was on average 1.0 eV from the measured one and its dE/dP 7 meV per GPa, though a soft crystal's error per GPa can be many times that, and those tests say nothing of a magnet's slopes."}, "notes": ["The remaining notes are on the crystal's structure and ground state.", "In our tests on oxides of divalent Mn or Ni, the gap in r²SCAN with a U was mostly too narrow, by up to 1.8 eV.", "r²SCAN+U can choose the wrong magnetic order, or give one to a crystal that really has none."], "caution": "Some of these results are doubtful; see the notes after them.", "structure": {"cell": {"a": 9.255, "b": 12.168, "c": 2.964}, "sites": [["Ni", "2a", 0, 0, 0], ["Ni", "2d", 0, 0.5, 0.5], ["Ni", "4g", 0.0012, 0.2816, 0], ["Ga", "4h", 0.2385, 0.8841, 0.5], ["B", "4h", 0.2288, 0.1389, 0.5], ["O", "4g", 0.11, 0.8567, 0], ["O", "4g", 0.1205, 0.4215, 0], ["O", "4h", 0.1231, 0.6403, 0.5], ["O", "4h", 0.1523, 0.0411, 0.5], ["O", "4h", 0.1543, 0.2376, 0.5]], "relaxed_in": "r²SCAN+U (U = 2.4 eV on Ni)", "starting_structure": "a measured one from the Crystallography Open Database"}, "values": {"gap_slope_with_pressure_meV_per_GPa": null, "gap_slope_with_log_volume_eV": null, "least_direct_gap_slope_with_log_volume_eV": -0.14, "log_moment_slope_with_log_volume": 0.02, "hydrostatic_bulk_modulus_GPa": 196}, "ground_state": {"method": "r²SCAN+U", "program": "dft", "energy_above_hull_meV_per_atom": 0, "band_gap_eV": 3.56, "magnetic_order": "antiferromagnetic"}, "notes_on_the_results": {"notes": ["With 2% less and more volume (steps of 0.02 in ln V), and the shape and atoms relaxed, in the same magnetic order, the pressure changes by +4.10 and −3.75 GPa, which is a bulk modulus of 196 GPa. Each 1% of volume changes a by 0.28%, b by 0.29% and c by 0.43%.", "The r²SCAN+U gap changes by +3 meV when squeezed and by −78 meV when stretched. Those make no single slope, as the bottom of the conduction bands moves to another k-point when stretched. The squeezed side alone gives a dE/d ln V of −0.17 eV and the stretched side −3.91, and neither counts as a result.", "The least direct gap changes by 0 meV when squeezed and by −6 meV when stretched, so its dE/d ln V is −0.14 eV and its dE/dP is 0.7 meV per GPa. The two sides differ, so that slope is rough.", "The integral of the spin density's size, which is 0.45 μB per atom, changes by −0.04% when squeezed and by +0.04% when stretched, so d ln m/d ln V is 0.02.", "A slope of under 1 eV in the volume is within the method's error, so even its sign is unsure."]}, "run_times": {"this_property": ["r²SCAN+U relaxation in a fixed cell, 6 runs (36 atoms, 108 k-points, spin-polarised): from 62 s (3 steps) to 85 s (5 steps) on 16 vCPUs (AMD EPYC), summing to 7.5 min.", "r²SCAN+U single point with band energies, 3 runs (36 atoms, 108 k-points, spin-polarised): from 42 s to 46 s (both of those: bands at 42 k-points) on 16 vCPUs (AMD EPYC), summing to 2.2 min.", "Together these used 2.6 vCPU-hours."]}}